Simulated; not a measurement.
{"property": "formation energy and charge levels of a defect in a 2D semiconductor or insulator", "host": "monolayer WS₂ (2H)", "formula": "WS2", "defect": "Y on a site of W", "symbol": "Y_W", "series": ["Atoms on a site of W, in monolayer WS₂, with what is put in changing", "Monolayers with Y on the site of a cation, with the host changing", "Y_W in monolayer WS₂, with the biaxial strain changing"], "method": "Plane-wave PAW DFT in our DFT code, on a free-standing monolayer that repeats only in its plane, with no symmetry and no vibrations. r²SCAN+rVV10 made 62 rough relaxations in a cell of 48 sites at one k-point, from different sites, remade bonds, random moves and net spins, and from the lowest neutral shapes among 120 relaxations in the learned potential PET-MAD and in another. r²SCAN+rVV10 relaxed the lowest few at each charge in the main cell of 108 sites at Γ, and HSE06, which has no dispersion here, relaxed the lowest few of those, and each charge's shape at the next. r²SCAN+rVV10 also tried HSE06's lowest. rev-vdW-DF2 relaxed only r²SCAN+rVV10's lowest, or failing that HSE06's. Each of these three functionals has its own lattice, which is held. Forces were brought under 0.025 eV/Å. The charges from −2 to +2 were tried. The screened hybrid is a single point on HSE06's structure. It is r²SCAN with a share of exact exchange that follows the sheet's calculated screening, from 7% at short range to 100% at long range. Spin–orbit coupling is only in the values that name it, which are single points with any moment along the normal. Each listed charge's lowest state in the main cell was tested by our DFT code's search for lower electronic states. A charged cell is corrected to a lone defect by our own form of the dielectric-slab correction (after Komsa and others, Phys. Rev. X 4, 031044), with r²SCAN+rVV10's static polarisabilities and the far atoms' potentials.", "lab_check_and_known_error": "This kind missed its lab check for levels, sites and ionisation energies, and passed it for the type of doping. The levels were measured by tunnelling in Mo and W dichalcogenides on substrates, while these sheets are free, and are themselves uncertain by 0.1 to 0.35 eV. With spin–orbit shifts added, HSE06's one-electron levels missed 21 measured depths by 0.30 eV on average (14% of the gap, against a mark of 10%), mostly by being shallower, and ordered 87% of clearly different pairs rightly. Its charge transition levels missed 12 by 0.29 eV (15%), the screened hybrid's by 0.27 (14%), and both ordered only 55% rightly. HSE06 had the measured type of doping in 24 of 26 cases, and the site, shape or spin in 10 of 14, some of them measured on thicker crystals, and two hosts' ionisation energies missed by 3% on average. Before doubtful measurements were set aside those were 25 of 29, 10 of 15 and, for three hosts, 6%. No formation energy was checked against a measurement. In r²SCAN+rVV10, and mostly in Mo and W dichalcogenides, a cell about twice as large moved formation energies and levels by 0.02 eV on average (under 1% of the mean energy or gap), though a shallow carrier's can move by 0.2. In that functional VASP repeated 49 formation energies to 0.02 eV on average (0.7% of their mean size), and 99 levels to under 0.01 eV (0.3% of the gap). In 59 cases from across this kind, a search with three times the starts found an HSE06 state that was over 0.1 eV lower (4% of a typical gap) at 10 of 195 charges, by up to 0.85 eV, though at none in a Mo or W dichalcogenide.", "definitions": "A defect counts as named while its guests stay near their sites and no other atom leaves its own by most of a bond. Other defects of the same atoms, such as swaps, weren't searched in full. Charge transition levels are thermodynamic, between the lowest shapes and spins found at each charge, and include the weakly screened energy of charging a sheet in vacuum. Of the band gaps, only the screened hybrid's and G₀W₀'s have that energy too, so a level just beyond another method's edge (a negative depth) can be inside a free sheet's gap. The screened hybrid's depths can be a few tenths of an eV too large, as its gap is mostly wider than G₀W₀'s and lacks spin–orbit coupling. A substrate or a dielectric would narrow the gap, and make donors and acceptors shallower. A carrier spreads over the cell if its mean weight on the outer half of the atoms is over 60% of that on all. A charge that is only such a carrier isn't counted, and a method that doesn't hold a charge has no value for its levels. A defect that is positive at mid-gap acts as a donor, and one that is negative as an acceptor, while a neutral one may still be a deep trap. There two charges are given where a level lies within 0.1 eV, and a neutral defect's spread carrier counts as given up. The screening length is 2π times the in-plane polarisability. One-electron levels are Kohn–Sham eigenvalues above that method's valence band, aligned by the far atoms with no charge correction. They're among the ten bands on either side of the last filled one, less those that spread over the cell. Without spin or spin–orbit coupling each holds two electrons. HSE06's solid reservoirs have r²SCAN+rVV10's cells, which are scaled to its own minimum unless they hold layers, chains or molecules. In a limit that is rich in one of the host's elements, the monolayer sets the other's, and no further compound is considered. A method in which the monolayer is unstable against its elements has no such limits. Heights count from the bent sheet, and nearest atoms are in Å from the defect's middle, with z along the normal. Moments are Hirshfeld's. A small v is a vacancy.", "notes": ["Y_W(+1) has another spin within 0.05 eV in HSE06, so its spin is undecided.", "Y_W(+1) ended with other moments in r²SCAN+rVV10 with spin–orbit coupling than it started with.", "Y_W(-1) has opposed moments in HSE06, which favours them, so it may be a broken-symmetry stand-in for the true spin state. Its largest moment is 0.2 μB there, and 0.0 in r²SCAN+rVV10.", "In r²SCAN+rVV10 the level to the charge +2 lies well inside the valence band, and isn't listed.", "The charge -3 wasn't tried, and may be stable too."], "host_values": {"lattice_constants_Å": {"HSE06": [3.159], "r²SCAN+rVV10": [3.17], "rev-vdW-DF2": [3.173]}, "bonds_in_HSE06_Å": {"W–S": [2.4]}, "band_gap_eV": {"HSE06": 2.36, "screened hybrid": 2.93, "r²SCAN+rVV10": 1.97, "rev-vdW-DF2": 1.86, "r²SCAN+rVV10 with spin–orbit coupling": 1.71, "G₀W₀ from r²SCAN, on HSE06's structure": 2.7}, "valence_band_from_the_vacuum_eV": {"HSE06": -6.11, "screened hybrid": -6.43, "r²SCAN+rVV10": -5.95, "rev-vdW-DF2": -5.93, "r²SCAN+rVV10 with spin–orbit coupling": -5.72}, "static_screening_length_in_r²SCAN+rVV10_Å": 37.7, "formation_energy_eV_per_formula_unit": {"HSE06": -2.74, "r²SCAN+rVV10": -2.55, "rev-vdW-DF2": -2.49}}, "formation_energy_when_neutral_eV": {"from hcp Y and bcc W": {"HSE06": 1.12, "r²SCAN+rVV10": 0.68, "rev-vdW-DF2": 0.85}, "on the two limits": "They are lower bounds, since a guest's own compounds with the host's elements may form first, which can raise them by several eV.", "W-rich, with Y from hcp Y": {"HSE06": 1.12, "r²SCAN+rVV10": 0.68, "rev-vdW-DF2": 0.85}, "S-rich, with Y from hcp Y": {"HSE06": -1.62, "r²SCAN+rVV10": -1.87, "rev-vdW-DF2": -1.64}}, "charge_with_the_Fermi_level_at_mid_gap": {"HSE06": "-1", "screened hybrid": "-1", "r²SCAN+rVV10": "-1", "rev-vdW-DF2": "-1"}, "charges_stable_within_the_gap": {"HSE06": [0, -1, -2], "screened hybrid": [1, 0, -1, -2]}, "charge_transition_levels": [{"transition": "(+1/0)", "from_the_vacuum_eV": {"HSE06": -6.16, "screened hybrid": -6.16, "r²SCAN+rVV10": -6.08, "rev-vdW-DF2": -6.09, "r²SCAN+rVV10 with spin–orbit coupling": -5.93}, "above_the_valence_band_eV": {"HSE06": -0.04, "screened hybrid": 0.27, "r²SCAN+rVV10": -0.13, "rev-vdW-DF2": -0.17, "r²SCAN+rVV10 with spin–orbit coupling": -0.21}, "below_the_conduction_band_eV": {"HSE06": 2.4, "screened hybrid": 2.66, "r²SCAN+rVV10": 2.11, "rev-vdW-DF2": 2.03, "r²SCAN+rVV10 with spin–orbit coupling": 1.92}}, {"transition": "(0/-1)", "from_the_vacuum_eV": {"HSE06": -5.13, "screened hybrid": -5.16, "r²SCAN+rVV10": -5.17, "rev-vdW-DF2": -5.26, "r²SCAN+rVV10 with spin–orbit coupling": -5.1}, "above_the_valence_band_eV": {"HSE06": 0.98, "screened hybrid": 1.27, "r²SCAN+rVV10": 0.78, "rev-vdW-DF2": 0.67, "r²SCAN+rVV10 with spin–orbit coupling": 0.62}, "below_the_conduction_band_eV": {"HSE06": 1.38, "screened hybrid": 1.65, "r²SCAN+rVV10": 1.19, "rev-vdW-DF2": 1.19, "r²SCAN+rVV10 with spin–orbit coupling": 1.09}}, {"transition": "(-1/-2)", "from_the_vacuum_eV": {"HSE06": -4.03, "screened hybrid": -4.04, "r²SCAN+rVV10": -4.0, "rev-vdW-DF2": -4.04, "r²SCAN+rVV10 with spin–orbit coupling": -3.99}, "above_the_valence_band_eV": {"HSE06": 2.09, "screened hybrid": 2.39, "r²SCAN+rVV10": 1.95, "rev-vdW-DF2": 1.88, "r²SCAN+rVV10 with spin–orbit coupling": 1.73}, "below_the_conduction_band_eV": {"HSE06": 0.27, "screened hybrid": 0.54, "r²SCAN+rVV10": 0.02, "rev-vdW-DF2": -0.02, "r²SCAN+rVV10 with spin–orbit coupling": -0.02}}], "agreement_of_the_methods": "HSE06, r²SCAN+rVV10 and rev-vdW-DF2 agree on the sign of the formation energy from the elements, and span 0.44 eV, or 39% of the largest. HSE06, screened hybrid, r²SCAN+rVV10 and rev-vdW-DF2 agree on its charge at mid-gap. From the vacuum, the 4 functionals' (+1/0) levels span 0.08 eV, or 3% of HSE06's gap. From the vacuum, the 4 functionals' (0/-1) levels span 0.13 eV, or 6% of HSE06's gap. From the vacuum, the 4 functionals' (-1/-2) levels span 0.04 eV, or 2% of HSE06's gap.", "states": [{"charge": 1, "method": "HSE06", "net_spin_μB": 2, "structure": "One Y lies on a site of W, with 6 S at 2.61 Å and 6 W at 3.30 Å.", "largest_moments_μB": ["W 0.21", "W 0.21", "W 0.20", "W 0.20", "W 0.19", "W 0.19", "Y 0.15"], "Bader_charges_e": ["Y +1.80"], "one_electron_levels_in_the_gap_eV": {"HSE06": ["0.60: up, empty, 47% on W, 45% on S, 8% on Y", "2.00: up, empty, 72% on W, 27% on S", "0.61 (×2): down, empty, 62% on W, 32% on S, 7% on Y", "1.07: down, empty, 50% on W, 41% on S, 9% on Y"], "r²SCAN+rVV10 with spin–orbit coupling": ["0.17 (×2): empty", "0.41 (×2): empty", "1.65 (×2): empty"]}, "charge_correction_eV": 0.75, "nearest_atoms": ["Y 0.00 0.00 0.00", "S 1.79 -1.04 1.58", "S 1.79 -1.04 -1.58", "S -1.80 -1.04 1.58", "S -1.80 -1.03 -1.58", "S -0.01 2.08 1.58", "S 0.00 2.08 -1.58", "W 1.70 -2.82 0.00", "W 3.29 -0.06 0.00", "W 1.59 2.89 0.00", "W -1.71 -2.82 0.00", "W -3.30 -0.07 0.00", "W -1.59 2.89 0.00"], "next_states_found": [{"higher_by_eV": {"HSE06": 0.01}, "net_spin_μB": 0, "structure": "One Y lies on a site of W, with 6 S at 2.59 (×2) and 2.61 (×4) Å and 6 W at 3.27 (×2), 3.29 (×2) and 3.33 (×2) Å. Its moments are opposed (a broken-symmetry state), so this isn't a true gap between multiplets."}]}, {"charge": 0, "method": "HSE06", "net_spin_μB": 1, "structure": "One Y lies on a site of W, with 6 S at 2.61 Å and 6 W at 3.28 Å.", "largest_moments_μB": ["W 0.28", "W 0.28", "W 0.27", "W 0.27", "W -0.24", "W -0.24", "Y 0.08"], "Bader_charges_e": ["Y +1.78"], "one_electron_levels_in_the_gap_eV": {"HSE06": ["0.17: up, filled, 61% on W, 34% on S, 5% on Y", "0.98: up, empty, 52% on W, 39% on S, 8% on Y", "2.21: up, empty, 72% on W, 27% on S", "0.13: down, filled, 64% on W, 32% on S", "0.81: down, empty, 61% on W, 32% on S, 7% on Y", "1.17: down, empty, 51% on W, 40% on S, 9% on Y"], "r²SCAN+rVV10 with spin–orbit coupling": ["0.13: filled", "0.29: empty", "0.41: empty", "0.55: empty"]}, "nearest_atoms": ["Y 0.00 0.00 0.00", "S -0.02 2.06 -1.59", "S -1.80 -1.02 -1.59", "S -0.02 2.07 1.59", "S -1.80 -1.02 1.59", "S 1.78 -1.03 1.60", "S 1.78 -1.03 -1.59", "W -1.61 2.86 0.00", "W -3.29 -0.03 0.00", "W 1.57 2.88 0.00", "W -1.71 -2.80 0.00", "W 1.68 -2.82 0.00", "W 3.28 -0.05 0.00"], "next_states_found": [{"higher_by_eV": {"HSE06": 0.09}, "net_spin_μB": 3, "structure": "One Y lies on a site of W, with 6 S at 2.61 Å and 6 W at 3.28 Å."}]}, {"charge": -1, "method": "HSE06", "net_spin_μB": 0, "structure": "One Y lies on a site of W, with 6 S at 2.60 Å and 6 W at 3.26 (×4) and 3.28 (×2) Å.", "largest_moments_μB": ["W 0.21", "W -0.21", "W 0.13", "W -0.13", "W -0.08", "W 0.07"], "Bader_charges_e": ["Y +1.77"], "one_electron_levels_in_the_gap_eV": {"HSE06": ["0.28: up, filled, 62% on W, 33% on S, 5% on Y", "0.41: up, filled, 62% on W, 32% on S, 6% on Y", "1.12: up, empty, 50% on W, 42% on S, 9% on Y", "0.28: down, filled, 62% on W, 33% on S, 5% on Y", "0.41: down, filled, 62% on W, 32% on S, 6% on Y", "1.12: down, empty, 50% on W, 42% on S, 8% on Y"], "r²SCAN+rVV10 with spin–orbit coupling": ["0.26 (×2): filled", "0.54 (×2): empty"]}, "charge_correction_eV": 0.79, "nearest_atoms": ["Y 0.00 0.00 0.00", "S 0.00 2.07 1.58", "S 1.78 -1.02 1.59", "S 1.79 -1.02 -1.59", "S -1.78 -1.02 1.59", "S -1.79 -1.02 -1.59", "S 0.00 2.07 -1.59", "W 1.66 -2.80 0.00", "W -1.66 -2.80 0.00", "W -3.27 -0.05 0.00", "W 3.27 -0.05 0.00", "W -1.59 2.86 0.00", "W 1.59 2.86 0.00"], "next_states_found": [{"higher_by_eV": {"HSE06": 0.14}, "net_spin_μB": 2, "structure": "One Y lies on a site of W, with 6 S at 2.60 Å and 6 W at 3.25 (×2), 3.26 (×2) and 3.29 (×2) Å."}]}, {"charge": -2, "method": "HSE06", "net_spin_μB": 1, "structure": "One Y lies on a site of W, with 6 S at 2.60 Å and 6 W at 3.25 Å.", "largest_moments_μB": ["W 0.10", "W 0.10", "W 0.10", "W 0.10", "W 0.09", "Y 0.09", "W 0.09"], "Bader_charges_e": ["Y +1.74"], "one_electron_levels_in_the_gap_eV": {"HSE06": ["0.41 (×2): up, filled, 62% on W, 33% on S, 5% on Y", "0.78: up, filled, 48% on W, 43% on S, 9% on Y", "0.63 (×2): down, filled, 60% on W, 33% on S, 7% on Y", "1.34: down, empty, 49% on W, 43% on S, 8% on Y"], "r²SCAN+rVV10 with spin–orbit coupling": ["0.09: filled", "0.27: filled", "0.35: filled", "0.49: filled", "0.58: filled", "0.83: empty"]}, "charge_correction_eV": 3.18, "nearest_atoms": ["Y 0.00 0.00 0.00", "S -1.77 -1.02 1.60", "S 0.00 2.04 1.60", "S 1.77 -1.02 1.60", "S 1.77 -1.02 -1.61", "S -1.77 -1.02 -1.61", "S 0.00 2.04 -1.61", "W 3.25 -0.03 0.00", "W 1.65 -2.80 0.00", "W 1.59 2.84 0.00", "W -1.66 -2.80 0.00", "W -3.26 -0.04 0.00", "W -1.60 2.84 0.00"]}], "run_times": ["r²SCAN+rVV10 single point in our DFT code (48 atoms): 13 s on 4 vCPUs (AMD EPYC).", "r²SCAN+rVV10 rough relaxations of the search, up to eight in turn, in our DFT code, 16 runs (48 atoms): 48 to 1,936 s each on 4 vCPUs (AMD EPYC, Intel Xeon).", "relaxations with a learned potential, and not DFT (48 atoms): 9 s on one shared H100.", "relaxations with the learned potential PET-MAD, and not DFT (48 atoms): 72 s on 16 vCPUs (Intel Xeon).", "r²SCAN+rVV10 single point in our DFT code, 6 runs (108 atoms): 21 to 80 s each on 16 vCPUs (AMD EPYC).", "r²SCAN+rVV10 relaxation in our DFT code, 8 runs (108 atoms): 34 to 161 s each on 16 vCPUs (AMD EPYC, Intel Xeon).", "HSE06 single point in our DFT code (108 atoms): 15 s on one H200.", "HSE06 relaxation in our DFT code, 9 runs (108 atoms): 13 to 21 s each on one H200.", "HSE06 search for a lower electronic state in our DFT code, 2 runs (108 atoms): 33 to 45 s each on one H200.", "HSE06 search for a lower electronic state in our DFT code, 3 runs (108 atoms): 31 to 82 s each on one H100.", "r²SCAN+rVV10 search for a lower electronic state in our DFT code, 5 runs (108 atoms): 208 to 1,983 s each on 16 vCPUs (AMD EPYC, Intel Xeon).", "screened hybrid single point in our DFT code (108 atoms): 20 s on one H200.", "screened hybrid single point with a search for a lower electronic state in our DFT code, 3 runs (108 atoms): 72 to 104 s each on one H100.", "rev-vdW-DF2 single point in our DFT code (108 atoms): 19 s on 16 vCPUs (AMD EPYC).", "rev-vdW-DF2 relaxation with a search for a lower electronic state in our DFT code, 4 runs (108 atoms): 71 to 228 s each on 16 vCPUs (AMD EPYC).", "r²SCAN+rVV10 spin–orbit single point in our DFT code (108 atoms): 9 s on one H200.", "r²SCAN+rVV10 spin–orbit single point with a search for a lower electronic state in our DFT code, 2 runs (108 atoms): 28 to 31 s each on one H100.", "screened hybrid single point with a search for a lower electronic state in our DFT code (108 atoms): 72 s on one H200.", "r²SCAN+rVV10 spin–orbit single point with a search for a lower electronic state in our DFT code, 2 runs (108 atoms): 15 to 35 s each on one H200."]}